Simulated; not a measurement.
{"formula": "RbBiCuBr6", "space_group": "P1", "property": "effective masses", "method": {"name": "r²SCAN+rVV10 without spin–orbit coupling or phonons, as the bare bands' conductivity masses, averaged over each edge's carriers at 300 K", "program": "The DFT code and BoltzTraP2 26.3.1"}, "notes": ["A carrier's mass is the harmonic mean over directions.", "The distance to the next band is the least at one k-point, among the states within 0.1 eV of the edge.", "Spin–orbit coupling on its heavy atoms can change the masses markedly.", "The moments are held in their order, which a real crystal may have lost at 300 K. Another order, even of nearly the same energy, can halve or double a heavy mass.", "Values are capped at 50 mₑ. A heavier mass is only rough, and the interpolation's noise can make it far too light.", "The remaining notes are on the crystal's structure and ground state.", "r²SCAN binds monovalent Cu in halides too weakly against divalent Cu and the metal, by 0.3 to 0.5 eV for each Cu atom in our tests against measurement. So it makes the real CuCl, CuBr and CuI unstable, and halides with less Cu too stable.", "Without a U, the gap in r²SCAN+rVV10 of a compound with moments on an open d shell can be several times too narrow.", "r²SCAN+rVV10 can choose the wrong magnetic order, or give one to a crystal that really has none."], "caution": "Some of these results are doubtful; see the notes after them.", "values": {"electron_mass_mₑ": 22, "electron_masses_by_direction_mₑ": {"along b": 8.1, "at 2° from c": "over 50", "normal to the bc plane": "over 50"}, "electron_density_of_states_mass_mₑ": 11, "effective_density_of_conduction_states_at_300_K_per_cm3": 8.9e+20, "distance_to_the_next_conduction_band_of_its_spin_eV": 2.61, "hole_mass_mₑ": 11, "hole_masses_by_direction_mₑ": {"at 9° from [011]": 5.8, "at 16° from [101]": 12, "at 10° from [11−1]": 34}, "hole_density_of_states_mass_mₑ": 9.5, "effective_density_of_valence_states_at_300_K_per_cm3": 7.4e+20, "distance_to_the_next_valence_band_of_its_spin_eV": 0.0}, "structure": {"cell": {"a": 6.86, "b": 6.906, "c": 7.244, "alpha": 93.34, "beta": 96.24, "gamma": 112.51}, "sites": [["Rb", "1a", 0, 0, 0], ["Bi", "1a", 0.3779, 0.6582, 0.5079], ["Cu", "1a", 0.7466, 0.3294, 0.4622], ["Br", "1a", 0.0157, 0.5881, 0.2425], ["Br", "1a", 0.0585, 0.3202, 0.6585], ["Br", "1a", 0.4259, 0.9672, 0.7859], ["Br", "1a", 0.454, 0.3509, 0.2542], ["Br", "1a", 0.6642, -0.0266, 0.3121], ["Br", "1a", 0.7037, 0.5552, 0.7152]], "relaxed_in": "r²SCAN+rVV10", "starting_structure": "a calculated one from the Alexandria database"}, "ground_state": {"method": "r²SCAN+rVV10", "program": "dft", "energy_above_hull_meV_per_atom": 57, "magnetic_order": "antiferromagnetic", "kind_of_order_is_decided_in_this_method": false}, "notes_on_the_results": {"notes": ["Electrons: 8.07 mₑ along b, 84 at 2° from c and 310 normal to the bc plane, with a harmonic mean of 21.6. Their density-of-states mass, with all bands and valleys, is 10.8 mₑ. At the edge's own wavevector, the next band of its spin lies 2.77 eV higher. Among the states within 0.1 eV of the edge, that vertical distance falls to about 2.61 eV.", "The gap of these bands, 0.92 eV, is well under HSE06's, 1.85, but HSE06 can overstate the gaps of such compounds, so either may be the nearer.", "The magnetic cell is twice as large as the crystal's primitive cell. That folds the bands, so the next band can be the same one, brought from another wavevector.", "The remaining notes are on the crystal's structure and ground state.", "The magnetic order is undecided, since the lowest states are too close to rank with confidence.", "The gap depends on the order: in r²SCAN+rVV10 and on the same k-points, another state, with a net moment of 1.0 μB per formula unit, has a gap that is 0.12 eV narrower."], "on_the_method": {"known_error": "We have no test on magnets or on bands as narrow as its electrons' and holes', whose masses depend strongly on the functional, and whose real carriers often hop as small polarons."}}, "run_times": {"this_property": ["r²SCAN+rVV10 single point with band energies, 6 runs (18 atoms, 72 k-points, spin-polarised): from 22 s (bands at 14 k-points) to 6.0 min (bands at 320 k-points) on 16 vCPUs, summing to 15 min.", "BoltzTraP2, band interpolation and Boltzmann transport (18 atoms, 16 bands, 313 irreducible k-points): 5 s on 4 vCPUs (Intel Xeon).", "Together these used 4.0 vCPU-hours."]}}